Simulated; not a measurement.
{"formula": "Ni3RhGe2", "space_group": "Pmc2_1", "property": "optical response and colour of a metal", "method": {"name": "r²SCAN", "program": "dft", "known_error": "In our tests on 21 metals, its reflectance near 633 nm missed the measured one by 4 percentage points in the median, but by 19 to 28 in copper, TiN and AuAl₂, and in an earlier test by 38 in VN."}, "notes": ["The spectrum is that of independent particles, without local fields or spin–orbit coupling. The free electrons' damping isn't calculated, but taken as 0.1 eV. The transitions between bands are smeared by 0.1 eV, and their lifetimes, which would smooth peaks and dips, are left out.", "A reflectance is a flat surface's at normal incidence, and the colour is that of its mirror reflection in daylight. They and ε are means over polarisations. The film is free-standing and has that mean ε, and the sunlight is AM1.5G. The sphere is far smaller than the wavelength, and a value for a range is a mean over photon energy.", "The lowest plasmon is taken as the first energy at which ε₁ rises through zero with an ε₂ under 2, or under 5 if that zero is sharp. The strongest peak of energy loss can lie far higher. Over 8 eV ε₁ often grazes zero, so the plasmon can be many eV wide, and another zero could have counted. Its energy hasn't been tested against measurement."], "structure": {"cell": {"a": 3.703, "b": 7.119, "c": 5.623}, "sites": [["Ni", "2a", 0, 0.0658, 0], ["Ni", "2a", 0, 0.3026, 0.3991], ["Ni", "2b", 0.5, 0.1877, 0.6929], ["Rh", "2b", 0.5, 0.4321, 0.0859], ["Ge", "2a", 0, 0.3718, 0.8033], ["Ge", "2b", 0.5, 0.1224, 0.2858]], "relaxed_in": "r²SCAN", "starting_structure": "a calculated one from the Alexandria database"}, "values": {"unscreened_plasma_energy_of_free_electrons_eV": 2.78, "least_unscreened_plasma_energy_over_polarisations_eV": 2.07, "polarisation_of_plasmon_and_onset": "along a", "lowest_plasmon_eV": 19.36, "interband_onset_eV": null, "reflectance_percent": {"450 nm": 50, "550 nm": 53, "633 nm": 54, "650 nm": 53}, "permittivity_at_633_nm": {"ε1": 1.8, "ε2": 22}, "interband_ε2": {"0.5 eV": 50, "0.75 eV": 43, "1 eV": 39, "1.25 eV": 37, "1.5 eV": 29, "2 eV": 22, "3 eV": 13, "5 eV": 10}, "colour_CIELAB": {"L*": 78, "a*": 0, "b*": 3, "C*": 3}, "sunlight_absorbed_by_an_opaque_piece_percent": 44, "daylight_through_a_10_nm_film_percent": 23, "width_of_hyperbolic_range_eV": 0.0, "absorption_of_a_small_sphere_in_water_um2_per_um3": {"400 to 700 nm": 15, "700 to 1350 nm": 4.5}, "mean_interband_ε2_from_800_to_2500_nm": 39}, "ground_state": {"method": "r²SCAN", "program": "dft", "energy_above_hull_meV_per_atom": 4, "magnetic_order": "none"}, "notes_on_the_results": {"notes": ["The free electrons' plasma energy is 2.78 eV (3.4 along a, 2.1 along b and 2.7 along c). The plasmon is given for light polarised along a, where the crystal conducts best. That polarisation's ε₁ first rises through zero at 0.57 eV, but with an ε₂ of 43 that is too damped to count as a plasmon. The lowest zero that is sharp, or has little loss, is the plasmon at 19.36 eV.", "For light polarised along a, the ε₂ of the transitions between bands is already over 1 at 0.3 eV, the lowest energy that is looked at, so no onset is given. A clear window, in which it stays under 1 just above the plasmon, is looked for only where the plasmon lies under 5 eV.", "At 633 nm, depending on the polarisation, it reflects 55% along a, 54% along b and 52% along c, a contrast of 3 points.", "The absorption of a small sphere of it in water has no strong, clear peak between 0.5 and 5 eV, but rises to 40 μm² per μm³ by 5 eV. The sphere's plasmon needs ε₁ near −3.5 and a small ε₂.", "From 2.12 eV to 2.92 eV, ε₁ is negative for one polarisation and positive for another, and that is the widest of several such stretches. But to count as hyperbolic it has to be larger in size than ε₂ in both, and no such range is 0.05 eV wide. Within that stretch it comes nearest at 2.36 eV, where ε is −1.6 + 19i along a, −1.9 + 17i along b and 1.7 + 16i along c."]}, "run_times": {"this_property": ["r²SCAN single point with independent-particle optics (12 atoms, 400 k-points, 200-point k-mesh for the optics, 188 bands, k·p interpolation between the k-points): 2.8 min on 4 vCPUs (Intel Xeon)."]}}